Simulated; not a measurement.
{"formula": "Cu2Au2Zn7", "space_group": "C2/m", "property": "orbital make-up of the electronic states", "method": {"name": "r²SCAN, with Löwdin's projections of the states", "program": "our DFT code", "known_error": "In our tests on 61 crystals, our DFT code and VASP agreed within 0.05 eV on a centre and 1 point on a share nine times in ten, but another choice of orbitals often changes a share by 10 to 60% of itself, and typically moves a centre by 0.1 eV, or by 0.3 for an early metal's d and 0.7 for a metal's p."}, "notes": ["Our DFT code projects the states on free atoms' orbitals, made orthogonal by Löwdin's method, and our own script averages over energy, so counts and shares are approximate.", "A shell's centre is the mean energy of the middle 80% of its filled states, over all its element's atoms, and its marks are the means around their 10% and 90% points. Its count includes its share of the bonds, so a formally empty shell has one too.", "In our tests against measurement (in arXiv:1505.05245 and arXiv:2007.11150), r²SCAN put the d states of Zn and Cd 1.6 to 3.2 eV too high.", "Energies are from the Fermi level, and states are counted down to −12 eV, or −17 for Zn 3d. A shell may have gaps between its marks, so its centre is a mean and needn't be a level. Weight in a distant band can pull a mark far out, and the centre too.", "Densities of states are of both spins, and are converged to about 5%, except beside narrow peaks and in dips. Those at the Fermi level are averaged over about 0.1 eV, so beside a steep edge they take in its tail.", "These states are calculated without spin–orbit coupling, which would split Au 5d."], "caution": "Some of these results are doubtful; see the notes after them.", "values": {"filled_shells": {"Cu 3d": {"electrons_per_atom": 9.8, "centre_eV": -3.49, "lower_mark_eV": -4.7, "upper_mark_eV": -2.7}, "Au 5d": {"electrons_per_atom": 9.8, "centre_eV": -5.31, "lower_mark_eV": -7.4, "upper_mark_eV": -3.7}, "Zn 3d": {"electrons_per_atom": 10.0, "centre_eV": -7.73, "lower_mark_eV": -8.3, "upper_mark_eV": -7.0}}, "states_at_the_fermi_level_per_eV_per_atom": 0.2, "mean_states_per_eV_per_atom_in_ranges_from_the_fermi_level": {"−1.5 to 0 eV": 0.28, "−0.3 to 0 eV": 0.24, "0 to 0.3 eV": 0.19, "0 to 1.5 eV": 0.2}, "shares_at_the_fermi_level_percent": {"Cu 3d": 5, "Au 5d": 4, "Zn 3d": 1, "the rest": 89}, "states_at_the_fermi_level_per_eV_per_atom_of_its_element": {"Cu 3d": 0.055, "Au 5d": 0.048, "Zn 3d": 0.004}}, "structure": {"cell": {"a": 6.564, "b": 7.445, "c": 6.651, "beta": 101.97}, "sites": [["Cu", "4i", 0.3822, 0, 0.6344], ["Au", "4g", 0, 0.3068, 0], ["Zn", "2c", 0, 0, 0.5], ["Zn", "4i", 0.1472, 0, 0.8963], ["Zn", "8j", 0.2099, 0.309, 0.6818]], "relaxed_in": "r²SCAN", "starting_structure": "a calculated one from the Alexandria database"}, "ground_state": {"method": "r²SCAN", "program": "our DFT code", "energy_above_hull_meV_per_atom": 13, "magnetic_order": "none"}, "notes_on_the_results": {"notes": ["Within 1.5 eV of the Fermi level the density of states, per eV and atom and averaged over about 0.1 eV, is highest (0.32) at −1.40 eV. Within 1.5 eV of the Fermi level it is lowest (0.19) at +0.10 eV.", "The rest of the states lies in shells that aren't named, such as most elements' outer s, or in no orbital, as between the atoms. At the Fermi level it is so large that the named shells are a poor description. Most metals' empty p shells aren't projected on, so their neighbours' counts and shares take in part of that weight."]}, "run_times": {"this_property": ["Our DFT code, r²SCAN single point with density of states (11 atoms, 294 k-points, 1,960-point k-mesh for the density of states): 41 s on 16 vCPUs (AMD EPYC)."]}}